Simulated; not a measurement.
{"property": "migration barrier, by several methods", "host": "MoS2", "host_structure": "bulk 2H", "defect": "interstitial He", "charge": 0, "unpaired_electrons": 0, "definition": "The highest point of the lowest path that was found on which the guest can travel without end in at least one direction, counted from the defect's lowest form (a form is a relaxed local minimum), at a fixed charge and spin. As for diffusion in equilibrium, the path needn't pass through that form, though a guest that starts there has to get out of it first. The guest may take a host atom's site while that atom stays beside it (within 3.3 Å for the lowest form, unless the path has a lower one, and about 4.7 Å on the way, or 0.3 Å more in the larger cell). It leaves out the energy to form the defect, and any trapping at others. That path is r²SCAN's, for travel within the (0 0 1) plane. Only this charge was tried. It needn't be the stable one at a given Fermi level.", "in_every_method": "The structures are r²SCAN's, in fixed supercells on the host's measured lattice (Physical Review B 65, 092105, 2002), and the other methods' values are at those. A method shares the doubts of those that it builds on. There is no zero-point, thermal or spin–orbit term, and the two functionals have no added dispersion term. The values are for supercells with no spin polarisation, and a state with opposite moments on two parts of the defect can be lower.", "check_against_measurements": "Only the two functionals were set against measurements of anything like this defect. The search can miss a lower form or path, which no later method would mend, and a measured barrier can include trapping or be along a harder direction.", "methods": [{"method": "r²SCAN", "program": "dft", "how": "Plane-wave PAW DFT, on the host's measured lattice (Physical Review B 65, 092105, 2002), with the supercell fixed and all atoms free, but for one far atom in each layer, whose two coordinates along the layer were fixed to keep the layers in register. Forms were relaxed from many starts and joined by climbing-image elastic bands, in r²SCAN at 420 eV, in 72 sites with one mean-value k-point. The search then went on from its low forms and hops in 192 sites with one mean-value k-point. In all it took 59 relaxations and 23 bands in r²SCAN. r²SCAN's barrier is from single points on the deciding structures, at 520 eV with 2×2×2 k-points. Those runs were made earlier, and aren't among the times below.", "known_error": "It missed 10 loosely measured barriers of interstitials, most in nitrides, by 0.43 eV on average (at worst 1.15 too low).", "barrier_eV": 0.9}, {"method": "HSE06", "program": "dft", "how": "r²SCAN's value, plus the change from r²SCAN to HSE06 in self-consistent single points, in 72 sites at 520 eV with one mean-value k-point.", "known_error": "With its own structures it did about as well as r²SCAN on those.", "barrier_eV": 0.81}, {"method": "RPA+ on r²SCAN's orbitals", "program": "dft", "how": "r²SCAN's value, plus the change from r²SCAN to exact exchange with random-phase correlation and a local short-range correction, evaluated once on r²SCAN's orbitals. That is for the whole cell of 72 sites at 500 eV, without the cores' correlation, at the one k-point (½, ½, 0).", "known_error": "It wasn't checked on this sort of defect, and was no nearer than r²SCAN to other guests' measured barriers. Another k-point moved its change by up to 0.24 eV in a test with a small gap, and by 0.03 or less in four others.", "barrier_eV": 0.92, "each_run_with_its_scf": ["23.9 minutes on 32 vCPUs, with 23 GiB", "24.1 minutes on 32 vCPUs, with 23 GiB"]}, {"method": "RPA+ on HSE06's orbitals", "program": "dft", "how": "HSE06's value, plus the change from HSE06 to exact exchange with random-phase correlation and a local short-range correction, evaluated once on HSE06's orbitals. That is for the whole cell of 72 sites at 500 eV, without the cores' correlation, at the one k-point (½, ½, 0).", "known_error": "It wasn't checked on this sort of defect, and was no nearer than r²SCAN to other guests' measured barriers. Other k-points moved its change by up to 0.05 eV in five hops in Si and Ge.", "doubts": ["Some of these results are doubtful; see the notes after them."], "barrier_eV": 0.9, "each_run_with_its_scf": ["71.8 minutes on 32 vCPUs, with 29 GiB", "33.5 minutes on 32 vCPUs, with 29 GiB"], "notes_on_the_results": {"doubts": ["The program warned of gap_may_close, as given below."]}}, {"method": "CCSD(T) embedded in RPA+", "program": "dft", "how": "The value in RPA+ on HSE06's orbitals, plus the change when coupled cluster with singles, doubles and perturbative triples replaces it for 58 electrons on and around 1 He and 7 S, in the same cell and at the same k-point. It keeps about 8 to 11 virtual natural orbitals for each occupied one, with an MP2 correction for more. The rest of the crystal stays in RPA+.", "known_error": "It wasn't checked on this sort of defect, and was no nearer than r²SCAN to other guests' measured barriers. A larger region or more virtual orbitals moved it by up to 0.03 eV in five simple closed-shell hops.", "doubts": ["Some of these results are doubtful; see the notes after them."], "barrier_eV": 0.89, "each_run_with_its_scf_and_rpa": ["55.5 minutes on 32 vCPUs, with 39 GiB", "67.4 minutes on 32 vCPUs, with 39 GiB"], "notes_on_the_results": {"doubts": ["The program warned of gap_may_close, as given below."]}}], "warnings_in_those_runs": {"gap_may_close": "In an SCF for embedding: The band gap may be spurious or overestimated because this calculation uses exact exchange with too few k-points.", "correlation_precision": "With these settings, the correlated method runs partly below double precision."}, "structures": {"about": "r²SCAN's places in the smaller cell, in Å, of the atoms near the change, at the minimum and then at the saddle, where like atoms are paired by nearness. The saddle needn't lie beside the minimum, so the arrows needn't show a single hop, and an atom's periodic image may be nearer to the guest than the place that is shown. A star marks CCSD(T)'s region.", "unit_cell_ang": [[3.169, 0.0, 0.0], [-1.585, 2.744, 0.0], [0.0, 0.0, 12.324]], "supercell_ang": [[9.507, 5.489, 0.0], [0.0, -10.978, 0.0], [0.0, 0.0, -12.324]], "atoms": ["He* 0.00 0.00 0.00 → -1.48 -0.85 -0.31", "S* -1.61 -0.93 1.58 → -1.60 -0.93 1.82", "S* -1.61 0.93 -1.58 → -1.58 0.97 -1.64", "S* 0.00 -1.87 -1.58 → 0.04 -1.85 -1.63", "S* -3.17 -1.83 -1.55 → -3.17 -1.83 -1.60", "S* 1.62 -0.93 1.58 → 1.55 -0.92 1.63", "S* 1.62 0.93 -1.58 → 1.58 0.91 -1.57", "S* 0.00 1.87 1.58 → -0.02 1.81 1.63", "Mo -1.58 -0.92 -3.11 → -1.57 -0.91 -3.16"]}, "run_times": ["r²SCAN single point, in the DFT code, 2 runs (73 atoms): 13 to 14 s each on 16 vCPUs (AMD EPYC).", "HSE06 single point, in the DFT code, 2 runs (73 atoms): 104 to 106 s each on 16 vCPUs (AMD EPYC).", "RPA+ single point on r²SCAN's orbitals, in the DFT code, 2 runs (73 atoms): 1,439 to 1,449 s each on 32 vCPUs (AMD EPYC).", "RPA+ single point on HSE06's orbitals, in the DFT code, 2 runs (73 atoms): 2,014 to 4,311 s each on 32 vCPUs (AMD EPYC).", "CCSD(T) within RPA+ single point on HSE06's orbitals, in the DFT code, 2 runs (73 atoms): 3,333 to 4,045 s each on 32 vCPUs (AMD EPYC)."]}